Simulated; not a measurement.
{"formula": "La3Ru2Ga9", "space_group": "Immm", "property": "plasma frequency and Fermi velocity", "method": {"name": "r²SCAN", "program": "The DFT code and BoltzTraP2 26.3.1", "known_error": "In our tests on 28 metals, its plasma frequencies missed the measured ones by 13% in the median and were mostly too high, most of all in the magnets Fe and FeSn, at 1.7 and 2.6 times the measured."}, "notes": ["BoltzTraP2 interpolated the bands from 336 irreducible k-points. The sums over the Fermi surface are at 300 K, without spin–orbit coupling. The plasma frequency is Drude's, unscreened. All electrons are taken to have one mean free path λ, which isn't calculated. Correlations that make electrons heavier are left out."], "values": {"plasma_frequency_eV": 1.83, "rms_fermi_velocity_1e5_m_per_s": 3.22, "resistivity_times_mean_free_path_1e-16_ohm_m2": 54.2, "lowest_plasma_frequency_eV": 1.63, "highest_plasma_frequency_eV": 2.15, "resistivity_times_mean_free_path_along_best_axis_1e-16_ohm_m2": 44.5, "resistivity_times_mean_free_path_along_worst_axis_1e-16_ohm_m2": 62.4}, "structure": {"cell": {"a": 4.362, "b": 9.558, "c": 12.897}, "sites": [["La", "2a", 0, 0, 0], ["La", "4i", 0, 0, 0.3005], ["Ru", "4h", 0, 0.1777, 0.5], ["Ga", "2d", 0.5, 0, 0.5], ["Ga", "8l", 0, 0.282, 0.1265], ["Ga", "8l", 0, 0.3583, 0.3485]], "relaxed_in": "r²SCAN", "starting_structure": "a calculated one from the Alexandria database"}, "ground_state": {"method": "r²SCAN", "program": "dft", "energy_above_hull_meV_per_atom": 63, "magnetic_order": "none"}, "notes_on_the_results": {"notes": ["The plasma frequency is 2.15 eV along a, 1.67 along b and 1.63 along c, with a root mean square of 1.83. On their own k-mesh, these sums have 0.24 states per eV and atom at the Fermi level.", "The resistivity times λ is 44.5 × 10⁻¹⁶ Ω m² along a, 59.4 along c and 62.4 along b, with a harmonic mean of 54.2."]}, "run_times": {"this_property": ["r²SCAN single point with band energies, 5 runs (14 atoms, 160 k-points): from 9 s (bands at 54 k-points) to 42 s (bands at 320 k-points) on 16 vCPUs (AMD EPYC), summing to 2.2 min.", "BoltzTraP2, band interpolation and Boltzmann transport, 3 runs (14 atoms, 6 bands): from 2 s (54 irreducible k-points) to 4 s (336 irreducible k-points) on 4 vCPUs (AMD EPYC), summing to 9 s.", "Together these used 36 vCPU-minutes."]}}